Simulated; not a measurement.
{"formula": "Ca3GeCl8", "space_group": "R-3m", "property": "relaxed structure and formation energy", "method": {"name": "r²SCAN+rVV10", "program": "dft", "known_error": "On layered crystals in our tests, it missed measured formation enthalpies by 0.08 eV per atom and volumes by 1.9% on average. Its competing phases and elements may have used any of our builds. Put on one zero, their energies agreed within 0.13 meV per atom in nine of ten, but about one magnetic run in fifty ended in another state."}, "notes": ["A learned potential took the relaxation's first steps, and DFT finished it. No distortion of lower symmetry was looked for, except any that an order of spins or orbitals brings, so the crystal may be unstable against one.", "The hull is built from a list of measured and predicted phases of these elements, in the same method. Most of those were relaxed by a learned potential and then loosely by DFT, which in a few left the potential's cell as it was.", "A label such as Cl1 counts that element's sites, in the structure's order.", "The formation energy is relative to fcc Ca, diamond Ge and Cl₂ molecules.", "Our list of phases has no other structure of this formula, so none was compared.", "The gap of a halide in r²SCAN+rVV10 is typically 25 to 35% too narrow, by our tests."], "structure": {"cell": {"a": 8.103, "c": 16.988}, "sites": [["Ca", "9d", 0.5, 0, 0.5], ["Ge", "3b", 0, 0, 0.5], ["Cl", "6c", 0, 0, 0.2485], ["Cl", "18h", 0.1637, 0.8363, 0.5823]], "relaxed_in": "r²SCAN+rVV10", "before_relaxation": {"source": "a calculated one from the Alexandria database", "space_group": "R-3m", "cell": {"a": 8.188, "c": 19.253}, "sites": [["Ca", "9d", 0.5, 0, 0.5], ["Ge", "3b", 0, 0, 0.5], ["Cl", "6c", 0, 0, 0.2398], ["Cl", "18h", 0.1638, 0.8362, 0.5732]]}}, "values": {"formation_energy_eV_per_atom": -2.304, "energy_above_hull_meV_per_atom": 43, "cohesive_energy_eV_per_atom": 4.07, "band_gap_eV": 3.95, "gap_is_direct": false, "least_direct_gap_eV": 4.22, "density_g_per_cm3": 2.46, "volume_Å3_per_atom": 26.83, "magnetic_order": "none", "dimensions_of_bonding": 2, "is_polar": false, "nearest_neighbours_Å": {"Ge–Cl": 2.69, "Ca–Cl": 2.72}, "neighbours": {"Ca": "6 Cl (2 at 2.72 and 4 at 2.74 Å) [CaCl₆ octahedron, angles 83 to 97°]", "Ge": "6 Cl at 2.69 Å [GeCl₆ octahedron, angles 85 to 95°]", "Cl1": "3 Ca at 2.72 Å", "Cl2": "1 Ge at 2.69 Å and 2 Ca at 2.74 Å"}, "lowest_mixture_of_other_formulas": [{"formula": "CaCl2", "space_group": "Pbca", "share_of_atoms": 0.75, "formation_energy_eV_per_atom": -2.808, "structure_is_by_analogy": true}, {"formula": "GeCl4", "space_group": "P2_1/c", "share_of_atoms": 0.208, "formation_energy_eV_per_atom": -1.155, "structure_is_from": "the Materials Project"}, {"formula": "Ge", "share_of_atoms": 0.042}], "energy_above_that_mixture_meV_per_atom": 43}, "notes_on_the_results": {"notes": ["Through its 6 Cl, Ca shares edges with 4 Ca and 2 Ge. Through its 6 Cl, Ge shares edges with 6 Ca.", "The strongest bonds, judged by their lengths, form layers, and the shortest contact between those is Cl–Cl at 3.68 Å.", "The CaCl₂ in the mixture lies 10 meV per atom below a measured form, which is in space group Pnnm (COD 1011280).", "No moments survive from a start with parallel spins.", "The band gap is indirect, from the zone-boundary point k = (0, 0.5, 1) to the zone-boundary point k = (0, 0, 1.5). The least direct gap lies at the zone-boundary point k = (0, 0, 1.5). Here k is in the reciprocal axes of the conventional cell."]}, "run_times": {"relaxation_and_ground_state": ["The learned potential PET-MAD, first guess at the structure, which DFT may not use (12 atoms): 15 s on 4 vCPUs (AMD EPYC).", "r²SCAN+rVV10 single point (12 atoms, 3×3×3 k-mesh, spin-polarised): 10 s on 4 vCPUs (Intel Xeon).", "r²SCAN+rVV10 relaxation (12 atoms, 3×3×3 k-mesh, 6 steps): 17 s on 4 vCPUs (Intel Xeon).", "r²SCAN+rVV10 relaxation (12 atoms, 5×5×5 k-mesh, 2 steps): 4 s on 16 vCPUs (AMD EPYC).", "r²SCAN+rVV10 single point with band energies (12 atoms, 3×3×3 k-mesh, bands at 43 k-points): 4 s on 16 vCPUs (AMD EPYC).", "r²SCAN+rVV10 single point with band energies (12 atoms, 3×3×3 k-mesh, bands at 36 k-points): 19 s on 4 vCPUs (Intel Xeon).", "Together these used 6.2 vCPU-minutes."]}}